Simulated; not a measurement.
{"formula": "Cs2Cu3ZrF12", "space_group": "P2_1/m", "property": "magnetic ground state among collinear orders", "method": {"name": "r²SCAN", "program": "dft", "known_error": "On insulators without a U in our tests, it told rightly whether a magnet has a net moment or is an antiferromagnet in 124 of 135, missed measured ordered moments by 0.4 μB on average, and gave an order to 9 of 22 that really have none. Its competing phases and elements may have used any of our builds. Put on one zero, their energies agreed within 0.13 meV per atom in nine of ten, but about one magnetic run in fifty ended in another state."}, "notes": ["The moments are spins alone, and a site's is that within a sphere whose radius is about 0.4 of its atom's shortest bond.", "A label such as Cu1 counts that element's sites, in the structure's order."], "caution": "Some of these results are doubtful; see the notes after them.", "structure": {"cell": {"a": 7.797, "b": 7.09, "c": 10.307, "beta": 94.78}, "sites": [["Cs", "2e", 0.0143, 0.25, 0.6501], ["Cs", "2e", 0.5566, 0.25, 0.8754], ["Cu", "2a", 0, 0, 0], ["Cu", "2d", 0.5, 0, 0.5], ["Cu", "2e", 0.2184, 0.25, 0.272], ["Zr", "2e", 0.7029, 0.25, 0.2594], ["F", "2e", 0.0154, 0.25, 0.9381], ["F", "2e", 0.4621, 0.25, 0.1721], ["F", "2e", 0.5994, 0.25, 0.4633], ["F", "2e", 0.9394, 0.25, 0.355], ["F", "4f", 0.1407, 0.0518, 0.1577], ["F", "4f", 0.2318, 0.5718, 0.8833], ["F", "4f", 0.2973, 0.0568, 0.394], ["F", "4f", 0.3486, 0.0198, 0.6724]], "relaxed_in": "r²SCAN", "starting_structure": "a measured one from the Crystallography Open Database"}, "values": {"magnetic_order": "ferrimagnetic", "kind_of_order_is_decided_in_this_method": false, "net_moment_μB_per_formula_unit": 1.0, "magnetisation_T": 0.041, "site_moments_μB": {"Cu1": 0.76, "Cu2": 0.76, "Cu3": -0.73, "F1": 0.1, "F3": 0.07}, "list_of_orders": [{"order": "the ground state's order (spins opposed in none of the Cu1–Cu1 pairs at 3.54 Å, none of the Cu2–Cu2 pairs at 3.54 Å, all of the Cu2–Cu3 pairs at 3.55 Å, all of the Cu1–Cu3 pairs at 3.62 Å, all of the Cu2–Cu3 pairs at 6.49 Å and none of the Cu3–Cu3 pairs at 7.24 Å)", "energy_meV_per_magnetic_atom": -28}, {"order": "spins opposed in none of the Cu1–Cu1 pairs at 3.54 Å, none of the Cu2–Cu2 pairs at 3.54 Å, all of the Cu2–Cu3 pairs at 3.55 Å, all of the Cu1–Cu3 pairs at 3.62 Å, none of the Cu2–Cu3 pairs at 6.49 Å and none of the Cu3–Cu3 pairs at 7.24 Å", "energy_meV_per_magnetic_atom": -28}, {"order": "spins opposed in all of the Cu1–Cu1 pairs at 3.54 Å, none of the Cu2–Cu2 pairs at 3.54 Å, all of the Cu2–Cu3 pairs at 3.55 Å, half of the Cu1–Cu3 pairs at 3.62 Å, all of the Cu2–Cu3 pairs at 6.49 Å and none of the Cu3–Cu3 pairs at 7.24 Å", "energy_meV_per_magnetic_atom": -28}, {"order": "parallel spins", "energy_meV_per_magnetic_atom": 0}]}, "measured": ["The measured magnetic order is antiferromagnetic, at low temperature (quoted by Matan et al., arXiv:1905.01454, 2019).", "A real order can be non-collinear, or repeat over a longer distance than any of the few arrangements that are calculated."], "ground_state": {"method": "r²SCAN", "program": "dft", "energy_above_hull_meV_per_atom": 0}, "notes_on_the_results": {"notes": ["By their coarse meshes of k-points, the list's energies can be several meV off.", "The magnetic order is undecided, since the lowest states are too close to rank with confidence. One of them has opposed spins and no net moment, and the values are for another. Spins are opposed in all of the Cu2–Cu3 pairs at 3.55 Å and in all of the Cu1–Cu3 pairs at 3.62 Å. The pairs that F bridges at over 140° are Cu–F–Cu at 3.62 Å (143°), all opposed.", "This is the lowest state found from 32 collinear starts. The list's distances and energies, per Cu, are from rougher runs with fewer k-points, on the structure relaxed from parallel spins. With the two compared states relaxed and with the full k-points, this state lies 30 meV per Cu below parallel spins. The list leaves out further states, from −27 up.", "Without a U, the gap in r²SCAN of a compound with moments on an open d shell can be several times too narrow."]}}